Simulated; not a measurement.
{"formula": "Mg3Pd12Bi", "space_group": "P4/mmm", "property": "optical response and colour of a metal", "method": {"name": "r²SCAN", "program": "dft", "known_error": "In our tests on 21 metals, its reflectance near 633 nm missed the measured one by 4 percentage points in the median, but by 19 to 28 in copper, TiN and AuAl₂, and in an earlier test by 38 in VN."}, "notes": ["The spectrum is that of independent particles, without local fields or spin–orbit coupling. The free electrons' damping isn't calculated, but taken as 0.1 eV. The transitions between bands are smeared by 0.1 eV, and their lifetimes, which would smooth peaks and dips, are left out.", "A reflectance is a flat surface's at normal incidence, and the colour is that of its mirror reflection in daylight. They and ε are means over polarisations. The film is free-standing and has that mean ε, and the sunlight is AM1.5G. The sphere is far smaller than the wavelength, and a value for a range is a mean over photon energy.", "The lowest plasmon is taken as the first energy at which ε₁ rises through zero with an ε₂ under 2, or under 5 if that zero is sharp."], "structure": {"cell": {"a": 3.998, "c": 15.701}, "sites": [["Mg", "1a", 0, 0, 0], ["Mg", "2g", 0, 0, 0.2431], ["Pd", "1c", 0.5, 0.5, 0], ["Pd", "1d", 0.5, 0.5, 0.5], ["Pd", "2h", 0.5, 0.5, 0.2435], ["Pd", "4i", 0, 0.5, 0.1214], ["Pd", "4i", 0, 0.5, 0.3664], ["Bi", "1b", 0, 0, 0.5]], "relaxed_in": "r²SCAN", "starting_structure": "a calculated one from the Alexandria database"}, "values": {"unscreened_plasma_energy_of_free_electrons_eV": 3.63, "least_unscreened_plasma_energy_over_polarisations_eV": 3.39, "polarisation_of_plasmon_and_onset": "none, as they are those of the mean ε", "lowest_plasmon_eV": null, "interband_onset_eV": null, "reflectance_percent": {"450 nm": 62, "550 nm": 61, "633 nm": 61, "650 nm": 61}, "permittivity_at_633_nm": {"ε1": -5.6, "ε2": 23}, "interband_ε2": {"0.5 eV": 96, "0.75 eV": 62, "1 eV": 40, "1.25 eV": 33, "1.5 eV": 28, "2 eV": 23, "3 eV": 11, "5 eV": 5.1}, "plasmonic_quality_−ε1/ε2_at_633_nm": 0.24, "colour_CIELAB": {"L*": 83, "a*": 0, "b*": 0, "C*": 0}, "sunlight_absorbed_by_an_opaque_piece_percent": 35, "daylight_through_a_10_nm_film_percent": 21, "width_of_hyperbolic_range_eV": 0.0, "absorption_of_a_small_sphere_in_water_um2_per_um3": {"400 to 700 nm": 15, "700 to 1350 nm": 4.6}, "mean_interband_ε2_from_800_to_2500_nm": 48}, "ground_state": {"method": "r²SCAN", "program": "dft", "energy_above_hull_meV_per_atom": 9, "magnetic_order": "none"}, "notes_on_the_results": {"notes": ["The free electrons' plasma energy is 3.63 eV (3.7 across c and 3.4 along c). The mean ε₁ first rises through zero at 7.36 eV, but with an ε₂ of 2.6 that is too damped to count as a plasmon. With such a loss a zero counts only if its width is under a fifth of its energy, and this one's width is 5.89 eV. The mean ε has no plasmon up to 24 eV.", "The mean ε₂ of the transitions between bands is already over 1 at 0.3 eV, the lowest energy that is looked at, so no onset is given.", "The absorption of a small sphere of it in water has no strong, clear peak between 0.5 and 5 eV, but rises to 98 μm² per μm³ by 5 eV. The sphere's plasmon needs ε₁ near −3.5 and a small ε₂.", "From 7.33 eV to 7.41 eV, ε₁ is negative for one polarisation and positive for another. But to count as hyperbolic it has to be larger in size than ε₂ in both, and no such range is 0.05 eV wide. Within that stretch it comes nearest at 7.35 eV, where ε is −0.04 + 2.7i across c and 0.05 + 2.5i along c."]}, "run_times": {"this_property": ["r²SCAN single point with independent-particle optics (16 atoms, 256 k-points, 128-point k-mesh for the optics, 269 bands, k·p interpolation between the k-points): 3.4 min on 4 vCPUs (AMD EPYC)."]}}